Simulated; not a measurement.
{"formula": "Sc3HfCo8", "space_group": "R3m", "property": "plasma frequency and Fermi velocity", "method": {"name": "r²SCAN", "program": "The DFT code and BoltzTraP2 26.3.1", "known_error": "In our tests on 28 metals, its plasma frequencies missed the measured ones by 13% in the median and were mostly too high, most of all in the magnets Fe and FeSn, at 1.7 and 2.6 times the measured."}, "notes": ["BoltzTraP2 interpolated the bands from 2480 irreducible k-points. The sums over the Fermi surface are at 300 K, without spin–orbit coupling. The plasma frequency is Drude's, unscreened. All electrons are taken to have one mean free path λ, which isn't calculated. Correlations that make electrons heavier are left out.", "These are the figures of the magnetic order that is given, and can change much with that order.", "The remaining notes are on the crystal's structure and ground state.", "r²SCAN puts the magnetic metals Cr, Fe and Co too low in energy beside many of their compounds, so one that has been made can seem unstable, most of all where that element is among its competing phases.", "r²SCAN can give a metal moments that are too large, or that the real one lacks, and can choose the wrong order."], "structure": {"cell": {"a": 4.871, "c": 23.853}, "sites": [["Sc", "3a", 0, 0, 0], ["Sc", "3a", 0, 0, 0.1244], ["Sc", "3a", 0, 0, 0.4977], ["Hf", "3a", 0, 0, 0.6233], ["Co", "3a", 0, 0, 0.3114], ["Co", "3a", 0, 0, 0.8113], ["Co", "9b", 0.1663, 0.8337, 0.8953], ["Co", "9b", 0.1672, 0.8328, 0.3941]], "relaxed_in": "r²SCAN", "starting_structure": "a calculated one from the Alexandria database"}, "values": {"plasma_frequency_eV": 3.02, "rms_fermi_velocity_1e5_m_per_s": 2.2, "resistivity_times_mean_free_path_1e-16_ohm_m2": 14.0, "lowest_plasma_frequency_eV": 2.78, "highest_plasma_frequency_eV": 3.14, "resistivity_times_mean_free_path_along_best_axis_1e-16_ohm_m2": 13.2, "resistivity_times_mean_free_path_along_worst_axis_1e-16_ohm_m2": 15.9, "spin_polarisation_of_current_percent": 27}, "ground_state": {"method": "r²SCAN", "program": "dft", "energy_above_hull_meV_per_atom": 9, "magnetic_order": "ferromagnetic"}, "notes_on_the_results": {"notes": ["The plasma frequency is 3.14 eV in the ab plane and 2.78 along c, with a root mean square of 3.02.", "The resistivity times λ is 13.2 × 10⁻¹⁶ Ω m² in the ab plane and 15.9 along c, with a harmonic mean of 14.0.", "The mean plasma frequency is 2.40 eV for the majority spin and 1.83 eV for the minority spin, which add in squares. In these sums the two spins have 0.28 and 0.70 states per eV and atom, with root-mean-square velocities of 3.25 and 1.58 × 10⁵ m/s. With one relaxation time, the current's spin polarisation is 27%, in favour of the majority spin."]}, "run_times": {"this_property": ["r²SCAN single point with band energies, 17 runs (12 atoms, 784 k-points, spin-polarised): from 37 s (bands at 58 k-points) to 94 s (bands at 320 k-points) on 16 vCPUs (AMD EPYC), summing to 20 min.", "BoltzTraP2, band interpolation and Boltzmann transport, 5 runs (12 atoms, 20 bands): from 5 s (58 irreducible k-points) to 44 s (2,480 irreducible k-points) on 4 vCPUs (AMD EPYC), summing to 73 s.", "Together these used 5.4 vCPU-hours."]}}